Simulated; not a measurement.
{"formula": "GdCoTeO6", "space_group": "P-31c", "property": "magnetocrystalline anisotropy and orbital moments", "method": {"name": "r²SCAN with spin–orbit coupling, in the projected form, by second variation, and then self-consistently, without the spins' canting", "program": "dft", "known_error": "On insulators of Gd and Eu in our tests, the results that passed our checks missed the measured anisotropy by up to 0.4 meV for each such atom. r²SCAN has no unique form for spins that can tilt. On 60 random magnets with small cells, in the DFT code but with older PAW data and coarser k-meshes, the spin–orbit part in its multicollinear form, which we trust less, differed from the projected form's by a median of 21%, and had the other sign for 6."}, "notes": ["These values belong to the calculated collinear order, which may well not be the real one, and another order would have others.", "A half-filled f shell has next to no orbital moment, so its own anisotropy is small. In our tests on gadolinium and on compounds of it and of europium, the results that passed our checks missed the measured anisotropy by up to 0.4 meV for each such atom in insulators, in r²SCAN, and by up to 1.8 in metals, in PBEsol.", "The anisotropy is for 0 K, and includes the dipolar energy. We haven't tested the orbital moments against measurements.", "The remaining notes are on the crystal's structure and ground state.", "In our tests on oxides, the gap in r²SCAN with a U missed measured ones by 0.5 eV on average, and was about as often too wide as too narrow.", "r²SCAN+U can choose the wrong magnetic order, or give one to a crystal that really has none."], "caution": "Some of these results are doubtful; see the notes after them.", "values": {"anisotropy_constant_MJ_per_m3": -0.069, "anisotropy_energy_meV_per_magnetic_atom": -0.047, "easy_plane_at_right_angles_to": "c", "direction_is_clear_of_the_known_error": false, "spin_magnetisation_T": 0.75, "orbital_moments_μB": {"spins along c": {"Gd": 0.015}, "spins along [1 −1 0]": {"Gd": 0.017}}}, "structure": {"cell": {"a": 5.02, "c": 9.998}, "sites": [["Gd", "2b", 0, 0, 0], ["Co", "2c", "1/3", "2/3", 0.25], ["Te", "2d", "2/3", "1/3", 0.25], ["O", "12i", 0.0021, 0.3672, 0.1434]], "relaxed_in": "r²SCAN+U (U = 2.3 eV on Co)", "starting_structure": "a guess, made by putting other elements into another crystal's structure, and relaxing or resizing it with learned potentials"}, "ground_state": {"method": "r²SCAN+U", "program": "dft", "energy_above_hull_meV_per_atom": 0, "magnetic_order": "ferromagnetic", "kind_of_order_is_decided_in_this_method": false}, "notes_on_the_results": {"notes": ["Spin–orbit coupling is added to the collinear state by second variation, and then self-consistently. In r²SCAN the spin moments within atomic spheres are Gd 6.87 μB. This calculation leaves out the U, so its moments and gap differ from the ground state's. Without spin–orbit coupling, and on a rough k-mesh, the gap is about 2.3 eV. With the coupling, the narrowest in the self-consistent runs is 2.30 eV.", "The spins come out lying in the plane at right angles to c. Along c they cost 0.047 meV per magnetic atom more, so K = −0.069 MJ/m³. K is less than semilocal functionals can miss by for half-filled f shells, so which direction is easier isn't settled.", "In meV per magnetic atom, the energy along [1 −1 0] less that along c is made of −0.043 from spin–orbit coupling in second variation, +0.009 from making it self-consistent and −0.012 from the dipolar fields between the atoms (without a sample's shape). Half the change in each element's spin–orbit energy is Gd −0.001, Co −0.007, Te −0.001, O −0.009. That splits what two elements cause together equally between them, and would add up to the first part if second order were exact. Here the shares add up to −0.018, which is far from it, so they are at best a rough guide to which element causes the anisotropy.", "Orbital moments are means over a site's atoms, projected on orthogonalised (Löwdin) atomic orbitals, in second variation, and positive where parallel to the atom's spin.", "The anisotropy field 2|K|/M would be 0.233 T, but no field, magnetic hardness or energy product is given as a value, since K's sign isn't settled.", "The dipolar part is summed over the spin density of the run without spin–orbit coupling. It leaves out each atom's field on itself, taking an atom to be all the points that lie nearest to it. With touching spheres as the atoms, it would be −0.013 meV per magnetic atom, in place of −0.012.", "In its projected form, r²SCAN sees the spin density only along the direction that is being tested, so a tilt of the spins away from that direction has no exchange field. Symmetry lets the spins cant when they lie along some of these directions. The projected form leaves out the energy of that canting, which can exceed the whole anisotropy, and reverse its sign. Second variation in the multicollinear form, which includes canting but can also give an ion a false anisotropy, above all one of spin ½, comes out unstable, so the collinear order may be no minimum.", "The finest k-mesh has 384 points, with a smearing of 0.05 eV. The directions are compared by their free energies at that smearing. The PAW data and the cutoff, of 594 eV, are the defaults of the DFT code.", "The remaining notes are on the crystal's structure and ground state.", "The magnetic order is undecided, since the lowest states are too close to rank with confidence.", "The gap depends on the order: in r²SCAN+U and on the same k-points, another state, with opposed spins and no net moment, has a gap that is 0.05 eV wider."]}, "run_times": {"this_property": ["r²SCAN single point (18 atoms, 48 k-points, spin-polarised): 16 s on 8 vCPUs (Intel Xeon).", "NumPy and SciPy, dipolar sum over the spin density: 21 s on 8 vCPUs (Intel Xeon).", "r²SCAN single point with force-theorem magnetic anisotropy, continued from the converged state (18 atoms, 48 k-points, 384-point k-mesh for the non-self-consistent bands, spin-polarised): 3.2 min on 8 vCPUs (Intel Xeon).", "r²SCAN+SOC single point, 2 runs (18 atoms, 384 k-points, non-collinear): 4.9 to 11 min each on 8 vCPUs (Intel Xeon).", "r²SCAN single point with force-theorem magnetic anisotropy (18 atoms, 48 k-points, 384-point k-mesh for the non-self-consistent bands, spin-polarised): 4.8 min on 8 vCPUs (Intel Xeon).", "Together these used 3.2 vCPU-hours."]}}